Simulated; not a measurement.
{"material": "amorphous SiO₂/largely crystalline HfO₂ with an oxide layer of 75% Ca and 25% V", "family": "dipole layers between amorphous silica and largely crystalline hafnia", "design": {"dopant": "Ca", "codopant": "V", "share": 25}, "added_cations_1e14_per_cm2": {"Ca": 5.44, "V": 1.81}, "method": "Learned potentials made this structure. NEP89 quenched the two films, and PET-MAD relaxed them, and then, with every mass set to 25 u, melted the middle of the stack at 5000 K, held it at 3200 K for 4.5 ps, cooled it to 1400 K in 9 ps and then to 100 K, and relaxed it. r²SCAN at 500 eV (PAW, Γ point, dipole correction) then relaxed it for up to 12 steps, towards 0.12 eV/Å. Atoms tagged 0 stayed where the potentials put them, and those tagged 2 moved as one body. The undoped stacks' and crystalline oxides' values were calculated beforehand in the DFT code, with the same PAW files. A threshold shift is the vacuum step of a blank, which is the same stack with a layer of HfO₂, less this stack's.", "check_against_measurements": "This method missed its check: for six elements, differences between mean shifts were 0.32 V off, where 0.25 was allowed and predicting no change gives 0.44. That supports a large change's direction, and not its size. The other quantities are unchecked. No measured shift was compared for Ca. No measured shift was compared for V.", "limits": "There is no silicon channel, gate metal or fixed charge, and the layer was put at the interface by hand. The potentials have no explicit long-range electrostatics. PET-MAD's energies favour large dipoles more than r²SCAN's do, so it probably exaggerates differences between layers. The slab's free faces can set its gap. The melt's height is fixed by an assumed volume for each oxide, which the added thickness mostly repeats.", "note": "This is one small glass. Its step scatters from glass to glass by 0.6 to 1.2 V, depending on the layer, so only the mean of many is a prediction. A state's shares are as the DFT code divides it among the atoms, and another division would give other shares.", "zero_of_the_shifts": "The blank only adds HfO₂ to HfO₂, which should shift nothing, yet its vacuum step lies 0.26 ± 0.05 V from that of the stack with no layer, for an unknown cause. So the zero of these shifts is unsure by about that much, and those from the blank were mostly more negative than the measured ones.", "threshold_shift_of_all_cells_V": {"mean": -0.585, "standard_error": 0.078, "cells": 127, "mean_from_the_stack_with_no_layer": -0.326}, "r2SCAN": {"vacuum_step_hafnia_less_silica_eV": -1.356, "slab_gap_eV": 2.207, "highest_filled_state_shares": {"O": 0.94, "Si": 0.03, "Hf": 0.0, "Ca": 0.03, "V": 0.0}, "lowest_empty_state_shares": {"O": 0.27, "Si": 0.01, "Hf": 0.02, "Ca": 0.0, "V": 0.7}, "threshold_shift_V": 0.185, "largest_force_left_eV_per_angstrom": 0.092, "dopants": {"Ca": {"effective_coordination_number": 4.36, "oxygen_bond_angstrom": 2.307, "share_of_its_oxygens_on_Si": 0.58, "share_of_its_oxygens_on_Hf": 0.38}, "V": {"effective_coordination_number": 3.82, "oxygen_bond_angstrom": 1.708, "share_of_its_oxygens_on_Si": 0.12, "share_of_its_oxygens_on_Hf": 0.62}}, "Si_O_Si_bridges": 44, "oxygens_on_one_Si": 9, "O_O_bonds": 0}, "structure_from_the_learned_potentials": {"cell_angstrom": [10.5, 10.5, 29.0], "elements": "O O O O O Si Si O O O O O O O Si O O Si O O O Si Si Si Si O O Si O O O Si O Si O O O O O O O Si O O O Si O Si O O Si Si O O Si O Si O O Si Si O O O Si O Si O O Si O Si Hf Hf Hf Hf Hf O O O O Hf O O Hf O Hf Hf Hf O O O O Hf O Hf O O O O O O O O O O O O O O O Hf Hf O Hf O Hf O O O Hf O Hf O O O O Hf O Hf O Hf Hf Hf O O O O O O O O O Hf O Ca V O O Ca Ca Ca Ca V Ca O O O O O O O O", "tags": "1110111100111110000111101000101100000110110110000100000100101100011000012121212121222121221112221112222122112112122122121111221111112122122122111111111111111111111", "positions_angstrom": [[3.703, 0.114, 12.757], [2.339, 7.245, 10.333], [2.21, 4.388, 10.02], [6.349, 4.383, 5.795], [6.851, 9.049, 9.229], [2.488, 9.668, 12.218], [2.718, 2.926, 10.588], [4.81, 6.578, 13.621], [3.03, 7.819, 6.147], [0.044, 4.913, 8.525], [0.072, 0.381, 9.885], [7.245, 2.723, 12.021], [7.791, 0.516, 10.543], [6.864, 8.77, 14.442], [4.086, 1.113, 13.96], [4.617, 9.996, 6.315], [5.6, 1.878, 5.801], [1.66, 4.864, 8.581], [2.139, 3.711, 7.549], [2.494, 8.351, 13.14], [4.959, 0.427, 15.098], [5.482, 3.07, 11.912], [2.465, 8.571, 9.483], [7.954, 4.515, 6.059], [7.856, 8.1, 13.408], [3.749, 8.804, 8.496], [10.024, 2.492, 7.481], [2.183, 3.877, 5.928], [5.726, 2.73, 10.246], [4.959, 3.397, 7.874], [1.462, 2.181, 11.196], [8.315, 1.951, 11.078], [3.728, 3.622, 5.498], [8.817, 10.15, 6.195], [9.662, 0.844, 5.463], [1.021, 2.878, 5.333], [1.15, 9.013, 8.494], [10.274, 5.333, 15.197], [6.427, 6.498, 9.32], [2.187, 6.271, 7.986], [1.918, 3.799, 16.394], [6.015, 5.586, 13.39], [5.723, 0.973, 8.274], [9.272, 8.725, 10.019], [2.68, 9.74, 10.619], [6.803, 7.678, 8.346], [1.872, 5.429, 5.52], [10.202, 9.527, 8.978], [5.679, 7.827, 7.177], [7.482, 8.674, 11.888], [5.149, 3.364, 6.246], [10.038, 2.383, 5.853], [9.385, 9.998, 7.696], [8.171, 4.303, 7.674], [5.798, 0.552, 6.692], [3.396, 1.983, 9.44], [9.48, 3.697, 8.422], [8.848, 3.365, 5.313], [9.613, 1.652, 11.984], [4.233, 8.568, 6.982], [7.82, 9.364, 10.48], [8.826, 3.08, 9.837], [7.244, 10.468, 6.312], [8.555, 5.945, 5.542], [9.135, 7.288, 6.262], [5.171, 2.204, 13.314], [4.916, 2.185, 8.955], [8.223, 7.359, 7.621], [0.26, 7.228, 6.439], [1.817, 6.752, 6.475], [8.934, 8.699, 5.46], [0.437, 0.952, 11.35], [1.012, 1.397, 23.251], [5.127, 4.929, 19.629], [3.607, 3.147, 22.166], [10.409, 8.584, 19.562], [8.855, 6.647, 22.143], [3.79, 1.449, 18.106], [2.491, 4.895, 21.87], [9.398, 6.709, 19.992], [7.736, 4.898, 21.858], [2.638, 3.181, 18.225], [4.978, 3.151, 23.64], [7.42, 10.141, 23.676], [6.272, 1.395, 23.262], [6.456, 6.443, 19.576], [3.608, 6.648, 22.163], [7.964, 6.875, 18.214], [8.853, 10.146, 22.142], [2.164, 3.144, 23.687], [8.866, 4.906, 18.193], [9.317, 8.355, 17.929], [3.846, 6.688, 19.956], [6.272, 4.896, 23.26], [10.222, 3.146, 23.618], [1.017, 4.894, 23.253], [2.181, 6.625, 16.057], [6.537, 1.594, 17.637], [2.355, 9.866, 16.128], [5.017, 1.403, 21.681], [5.018, 8.397, 21.679], [7.421, 6.647, 23.674], [2.163, 6.647, 23.68], [4.017, 8.457, 17.884], [7.737, 8.396, 21.855], [10.264, 1.4, 21.661], [3.843, 3.201, 20.017], [9.089, 3.073, 20.017], [10.265, 8.401, 21.663], [6.427, 4.428, 14.457], [1.396, 5.479, 18.701], [6.274, 8.394, 23.258], [7.977, 2.99, 18.084], [7.42, 3.148, 23.676], [1.016, 8.398, 23.251], [1.09, 3.071, 19.493], [3.606, 10.15, 22.162], [4.976, 10.15, 23.634], [1.174, 10.318, 19.65], [2.162, 10.147, 23.684], [2.684, 10.066, 18.316], [6.638, 8.351, 17.991], [5.338, 1.479, 19.416], [3.844, 10.062, 19.98], [10.223, 6.648, 23.617], [4.976, 6.648, 23.639], [1.417, 1.355, 17.53], [5.34, 8.476, 19.492], [3.963, 4.865, 17.962], [2.818, 6.698, 18.044], [1.564, 8.226, 18.469], [10.293, 4.8, 19.586], [8.854, 3.148, 22.143], [10.419, 1.384, 19.525], [2.489, 1.399, 21.868], [10.265, 4.895, 21.665], [5.771, 4.737, 11.985], [2.492, 8.4, 21.87], [5.015, 4.901, 21.68], [9.161, 10.165, 20.012], [10.22, 10.152, 23.616], [7.736, 1.396, 21.865], [6.316, 10.276, 19.677], [8.248, 5.139, 15.168], [6.391, 3.355, 19.419], [3.046, 6.25, 12.133], [1.606, 0.878, 15.806], [9.239, 1.475, 17.957], [2.684, 1.689, 14.615], [0.741, 8.528, 14.669], [7.837, 10.172, 17.941], [4.777, 8.596, 14.846], [7.006, 4.693, 9.984], [1.492, 5.137, 15.364], [6.544, 2.076, 15.197], [8.124, 3.394, 16.113], [9.396, 8.068, 13.768], [7.485, 6.332, 16.391], [7.497, 6.371, 13.347], [0.187, 0.446, 15.176], [1.017, 10.39, 12.437], [3.798, 3.316, 11.693], [2.071, 4.989, 13.849]]}, "structure_after_r2SCAN": {"cell_angstrom": [10.5, 10.5, 29.0], "elements": "O O O O O Si Si O O O O O O O Si O O Si O O O Si Si Si Si O O Si O O O Si O Si O O O O O O O Si O O O Si O Si O O Si Si O O Si O Si O O Si Si O O O Si O Si O O Si O Si Hf Hf Hf Hf Hf O O O O Hf O O Hf O Hf Hf Hf O O O O Hf O Hf O O O O O O O O O O O O O O O Hf Hf O Hf O Hf O O O Hf O Hf O O O O Hf O Hf O Hf Hf Hf O O O O O O O O O Hf O Ca V O O Ca Ca Ca Ca V Ca O O O O O O O O", "tags": "1110111100111110000111101000101100000110110110000100000100101100011000012121212121222121221112221112222122112112122122121111221111112122122122111111111111111111111", "positions_angstrom": [[3.799, 0.324, 12.682], [2.311, 7.331, 10.347], [2.234, 4.418, 10.012], [6.349, 4.383, 5.795], [6.856, 9.084, 9.174], [2.624, 9.813, 12.175], [2.754, 2.97, 10.589], [4.939, 6.748, 13.564], [3.03, 7.819, 6.147], [0.044, 4.913, 8.525], [0.106, 0.378, 9.888], [7.316, 2.84, 11.97], [7.802, 0.593, 10.471], [6.878, 8.902, 14.383], [4.194, 1.304, 13.909], [4.617, 9.996, 6.315], [5.6, 1.878, 5.801], [1.66, 4.864, 8.581], [2.139, 3.711, 7.549], [2.677, 8.519, 13.115], [5.038, 0.642, 15.074], [5.543, 3.184, 11.871], [2.468, 8.633, 9.48], [7.954, 4.515, 6.059], [7.862, 8.269, 13.333], [3.749, 8.804, 8.496], [10.024, 2.492, 7.481], [2.183, 3.877, 5.928], [5.775, 2.787, 10.22], [4.959, 3.397, 7.874], [1.481, 2.234, 11.186], [8.348, 1.998, 11.058], [3.728, 3.622, 5.498], [8.817, 10.15, 6.195], [9.662, 0.844, 5.463], [1.021, 2.878, 5.333], [1.15, 9.013, 8.494], [10.539, 5.753, 15.1], [6.413, 6.531, 9.347], [2.187, 6.271, 7.986], [2.196, 4.159, 16.244], [6.121, 5.737, 13.339], [5.723, 0.973, 8.274], [9.253, 8.755, 10.02], [2.757, 9.833, 10.574], [6.803, 7.678, 8.346], [1.872, 5.429, 5.52], [10.202, 9.527, 8.978], [5.679, 7.827, 7.177], [7.42, 8.811, 11.832], [5.149, 3.364, 6.246], [10.038, 2.383, 5.853], [9.385, 9.998, 7.696], [8.171, 4.303, 7.674], [5.798, 0.552, 6.692], [3.425, 2.0, 9.459], [9.48, 3.697, 8.422], [8.848, 3.365, 5.313], [9.632, 1.652, 11.971], [4.233, 8.568, 6.982], [7.806, 9.444, 10.422], [8.873, 3.106, 9.838], [7.244, 10.468, 6.312], [8.555, 5.945, 5.542], [9.135, 7.288, 6.262], [5.283, 2.385, 13.296], [4.94, 2.2, 8.961], [8.223, 7.359, 7.621], [0.26, 7.228, 6.439], [1.817, 6.752, 6.475], [8.934, 8.699, 5.46], [0.473, 0.991, 11.332], [1.465, 1.81, 23.012], [5.568, 5.327, 19.391], [4.059, 3.561, 21.928], [10.812, 8.98, 19.324], [9.308, 7.06, 21.904], [4.152, 1.852, 17.894], [2.943, 5.309, 21.632], [9.82, 7.107, 19.745], [8.188, 5.311, 21.62], [3.031, 3.609, 18.037], [5.43, 3.565, 23.401], [7.872, 10.555, 23.438], [6.724, 1.809, 23.024], [6.904, 6.833, 19.345], [4.06, 7.062, 21.925], [8.388, 7.258, 17.969], [9.306, 10.56, 21.903], [2.616, 3.558, 23.449], [9.316, 5.281, 17.942], [9.754, 8.737, 17.658], [4.3, 7.093, 19.712], [6.725, 5.31, 23.021], [10.674, 3.56, 23.379], [1.469, 5.308, 23.014], [2.556, 6.944, 15.868], [6.906, 1.98, 17.44], [2.469, 10.15, 15.964], [5.469, 1.817, 21.442], [5.47, 8.811, 21.441], [7.873, 7.06, 23.435], [2.615, 7.061, 23.441], [4.418, 8.839, 17.594], [8.189, 8.81, 21.617], [10.716, 1.814, 21.423], [4.268, 3.621, 19.794], [9.508, 3.476, 19.782], [10.717, 8.814, 21.424], [6.58, 4.65, 14.442], [1.869, 5.81, 18.512], [6.726, 8.808, 23.019], [8.385, 3.387, 17.857], [7.873, 3.562, 23.437], [1.468, 8.811, 23.012], [1.503, 3.46, 19.309], [4.058, 10.564, 21.924], [5.429, 10.564, 23.396], [1.584, 10.699, 19.424], [2.614, 10.561, 23.445], [3.073, 10.441, 18.09], [7.069, 8.735, 17.764], [5.725, 1.867, 19.184], [4.263, 10.45, 19.728], [10.675, 7.062, 23.379], [5.429, 7.062, 23.401], [1.743, 1.727, 17.368], [5.752, 8.862, 19.234], [4.397, 5.247, 17.722], [3.238, 7.067, 17.822], [2.007, 8.566, 18.348], [10.717, 5.188, 19.354], [9.306, 3.561, 21.904], [10.835, 1.776, 19.283], [2.941, 1.813, 21.629], [10.717, 5.309, 21.426], [5.819, 4.847, 11.958], [2.944, 8.814, 21.631], [5.467, 5.315, 21.441], [9.577, 10.566, 19.77], [10.673, 10.566, 23.378], [8.188, 1.81, 21.626], [6.717, 10.668, 19.43], [8.512, 5.433, 14.958], [6.808, 3.752, 19.195], [3.236, 6.418, 12.059], [1.727, 1.172, 15.677], [9.622, 1.872, 17.738], [2.785, 1.948, 14.47], [0.766, 8.876, 14.488], [8.242, 10.566, 17.706], [4.791, 8.773, 14.818], [7.092, 4.75, 9.992], [1.756, 5.486, 15.227], [6.664, 2.392, 15.155], [8.462, 3.681, 15.868], [9.413, 8.282, 13.663], [7.777, 6.581, 16.232], [7.602, 6.526, 13.21], [0.266, 0.752, 15.114], [1.109, 10.456, 12.427], [3.856, 3.376, 11.664], [2.27, 5.206, 13.713]]}, "run_times": ["melt and quench of 2 cells with the learned potential PET-MAD, 64 runs (163 atoms): 2,409 to 5,309 s each on 4 vCPUs (AMD EPYC, Intel Xeon).", "r²SCAN relaxation, 127 runs (163 atoms): 123 to 1,104 s each on 16 vCPUs (AMD EPYC, Intel Xeon).", "HSE06 single point, 4 runs (163 atoms): 705 to 958 s each on 16 vCPUs (AMD EPYC, Intel Xeon)."]}